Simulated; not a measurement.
{"formula": "MnFe(PO4)2", "space_group": "P2_1/m", "property": "infrared spectrum", "method": {"name": "r²SCAN+U (U = 1.7 eV on Mn and 2.5 eV on Fe), from the harmonic vibrations at Γ and the Born charges, with those charges from Berry phases, and with the electronic permittivity in HSE06", "program": "dft", "known_error": "In our tests of r²SCAN on 200 measured infrared and Raman lines of 41 crystals, half of the frequencies were within 1.6% and nine in ten within 7%, soft ones worst, but no intensity was compared with a measurement; none of those tests was on a magnet."}, "notes": ["In our tests HSE06's electronic permittivity was 5% below the measured one in MnO, and 7 to 25% below PBEsol+U's in four oxides.", "By symmetry, the optical modes are 22Ag + 14Bg, seen in Raman spectra alone; and 13Au + 20Bu, seen in infrared spectra alone.", "Only a few kinds of bond are examined in naming a mode's motion, so it may also stretch others.", "The lines are at their harmonic, transverse frequencies. Stability away from Γ wasn't calculated. Intensities are areas, averaged over directions and for a mole of the formula as it's written. A relative one has the largest as 100, and is null where symmetry forbids the line. Brackets give the direction of the field that is absorbed. Only the main shares of the kinetic energy are given.", "The remaining notes are on the crystal's structure and ground state.", "In our tests on oxides, the gap in r²SCAN with a U missed measured ones by 0.5 eV on average, and was about as often too wide as too narrow.", "r²SCAN+U can choose the wrong magnetic order, or give one to a crystal that really has none."], "caution": "Some of these results are doubtful; see the notes after them.", "structure": {"cell": {"a": 4.793, "b": 5.856, "c": 9.741, "beta": 90.95}, "sites": [["Mn", "2e", 0.0749, 0.25, 0.2184], ["Fe", "2e", 0.4409, 0.25, 0.7227], ["P", "2e", 0.6085, 0.25, 0.4033], ["P", "2e", 0.8984, 0.25, 0.9079], ["O", "2e", 0.2081, 0.25, 0.8836], ["O", "2e", 0.2912, 0.25, 0.3777], ["O", "2e", 0.6593, 0.25, 0.5573], ["O", "2e", 0.8406, 0.25, 0.0616], ["O", "4f", 0.2552, 0.5473, 0.1651], ["O", "4f", 0.25, 0.5437, 0.6681]], "relaxed_in": "r²SCAN+U (U = 1.7 eV on Mn and 2.5 eV on Fe)", "starting_structure": "a calculated one from the Alexandria database"}, "values": {"infrared_active_lines": 33, "strongest_line_cm-1": 1079, "its_intensity_km_per_mol": 2325, "total_intensity_km_per_mol": 11922, "highest_polar_longitudinal_frequency_cm-1": 1229, "lines": [{"frequency_cm-1": 75, "symmetry": "Ag", "relative_intensity": null, "raman_active": true, "kinetic_energy": "O 43%, Fe 21%, P 18%"}, {"frequency_cm-1": 98, "symmetry": "Bg", "relative_intensity": null, "raman_active": true, "kinetic_energy": "O 52%, Fe 32%"}, {"frequency_cm-1": 100, "symmetry": "Au (∥ b)", "relative_intensity": 2, "raman_active": false, "kinetic_energy": "O 49%, P 26%, Fe 18%", "motion": "shifts PO₄ groups"}, {"frequency_cm-1": 127, "symmetry": "Bg", "relative_intensity": null, "raman_active": true, "kinetic_energy": "O 67%, Mn 17%, P 15%"}, {"frequency_cm-1": 144, "symmetry": "Ag", "relative_intensity": null, "raman_active": true, "kinetic_energy": "O 31%, Mn 27%, P 21%"}, {"frequency_cm-1": 156, "symmetry": "Bg", "relative_intensity": null, "raman_active": true, "kinetic_energy": "O 78%", "motion": "turns PO₄ groups"}, {"frequency_cm-1": 174, "symmetry": "Bg", "relative_intensity": null, "raman_active": true, "kinetic_energy": "O 70%", "motion": "turns PO₄ groups"}, {"frequency_cm-1": 174, "symmetry": "Bu (⊥ b)", "relative_intensity": 4, "raman_active": false, "kinetic_energy": "Mn 43%, O 31%, Fe 16%"}, {"frequency_cm-1": 175, "symmetry": "Ag", "relative_intensity": null, "raman_active": true, "kinetic_energy": "O 34%, Mn 32%, P 19%"}, {"frequency_cm-1": 179, "symmetry": "Bu (⊥ b)", "relative_intensity": 0, "raman_active": false, "kinetic_energy": "O 54%, P 22%, Fe 16%"}, {"frequency_cm-1": 194, "symmetry": "Au (∥ b)", "relative_intensity": 2, "raman_active": false, "kinetic_energy": "O 80%, Mn 15%", "motion": "turns PO₄ groups"}, {"frequency_cm-1": 199, "symmetry": "Ag", "relative_intensity": null, "raman_active": true, "kinetic_energy": "O 43%, Fe 28%, Mn 15%"}, {"frequency_cm-1": 225, "symmetry": "Au (∥ b)", "relative_intensity": 18, "raman_active": false, "kinetic_energy": "O 58%, Fe 27%"}, {"frequency_cm-1": 227, "symmetry": "Bu (⊥ b)", "relative_intensity": 2, "raman_active": false, "kinetic_energy": "Mn 42%, O 41%"}, {"frequency_cm-1": 228, "symmetry": "Ag", "relative_intensity": null, "raman_active": true, "kinetic_energy": "O 58%, Fe 31%"}, {"frequency_cm-1": 239, "symmetry": "Bg", "relative_intensity": null, "raman_active": true, "kinetic_energy": "O 67%, Mn 21%"}, {"frequency_cm-1": 240, "symmetry": "Bu (⊥ b)", "relative_intensity": 9, "raman_active": false, "kinetic_energy": "Fe 54%, O 37%"}, {"frequency_cm-1": 244, "symmetry": "Bg", "relative_intensity": null, "raman_active": true, "kinetic_energy": "O 63%"}, {"frequency_cm-1": 244, "symmetry": "Au (∥ b)", "relative_intensity": 3, "raman_active": false, "kinetic_energy": "O 88%", "motion": "turns PO₄ groups"}, {"frequency_cm-1": 246, "symmetry": "Ag", "relative_intensity": null, "raman_active": true, "kinetic_energy": "O 45%, Mn 31%"}, {"frequency_cm-1": 251, "symmetry": "Au (∥ b)", "relative_intensity": 3, "raman_active": false, "kinetic_energy": "O 92%", "motion": "turns PO₄ groups"}, {"frequency_cm-1": 292, "symmetry": "Bg", "relative_intensity": null, "raman_active": true, "kinetic_energy": "O 66%, Mn 23%"}, {"frequency_cm-1": 298, "symmetry": "Au (∥ b)", "relative_intensity": 0, "raman_active": false, "kinetic_energy": "O 52%, Mn 27%, Fe 21%"}, {"frequency_cm-1": 304, "symmetry": "Bu (⊥ b)", "relative_intensity": 0, "raman_active": false, "kinetic_energy": "O 63%, P 34%", "motion": "shifts PO₄ groups"}, {"frequency_cm-1": 310, "symmetry": "Au (∥ b)", "relative_intensity": 10, "raman_active": false, "kinetic_energy": "O 95%", "motion": "turns PO₄ groups"}, {"frequency_cm-1": 311, "symmetry": "Bg", "relative_intensity": null, "raman_active": true, "kinetic_energy": "O 82%"}, {"frequency_cm-1": 311, "symmetry": "Ag", "relative_intensity": null, "raman_active": true, "kinetic_energy": "O 54%, Fe 24%"}, {"frequency_cm-1": 322, "symmetry": "Ag", "relative_intensity": null, "raman_active": true, "kinetic_energy": "O 73%"}, {"frequency_cm-1": 335, "symmetry": "Bu (⊥ b)", "relative_intensity": 2, "raman_active": false, "kinetic_energy": "O 93%", "motion": "turns PO₄ groups"}, {"frequency_cm-1": 347, "symmetry": "Ag", "relative_intensity": null, "raman_active": true, "kinetic_energy": "O 66%, P 17%"}, {"frequency_cm-1": 352, "symmetry": "Bu (⊥ b)", "relative_intensity": 35, "raman_active": false, "kinetic_energy": "Fe 46%, O 41%"}, {"frequency_cm-1": 376, "symmetry": "Bg", "relative_intensity": null, "raman_active": true, "kinetic_energy": "O 96%", "motion": "bends PO₄ groups"}, {"frequency_cm-1": 386, "symmetry": "Ag", "relative_intensity": null, "raman_active": true, "kinetic_energy": "O 51%, Mn 20%, Fe 17%"}, {"frequency_cm-1": 400, "symmetry": "Au (∥ b)", "relative_intensity": 3, "raman_active": false, "kinetic_energy": "O 96%", "motion": "bends PO₄ groups"}, {"frequency_cm-1": 406, "symmetry": "Bg", "relative_intensity": null, "raman_active": true, "kinetic_energy": "O 92%", "motion": "bends PO₄ groups"}, {"frequency_cm-1": 410, "symmetry": "Bu (⊥ b)", "relative_intensity": 12, "raman_active": false, "kinetic_energy": "O 54%, Mn 34%"}, {"frequency_cm-1": 421, "symmetry": "Au (∥ b)", "relative_intensity": 8, "raman_active": false, "kinetic_energy": "O 92%", "motion": "bends PO₄ groups"}, {"frequency_cm-1": 497, "symmetry": "Ag", "relative_intensity": null, "raman_active": true, "kinetic_energy": "O 93%", "motion": "bends PO₄ groups"}, {"frequency_cm-1": 497, "symmetry": "Au (∥ b)", "relative_intensity": 0, "raman_active": false, "kinetic_energy": "O 63%, P 30%", "motion": "bends PO₄ groups"}, {"frequency_cm-1": 505, "symmetry": "Au (∥ b)", "relative_intensity": 16, "raman_active": false, "kinetic_energy": "O 69%, P 30%", "motion": "bends PO₄ groups"}, {"frequency_cm-1": 508, "symmetry": "Ag", "relative_intensity": null, "raman_active": true, "kinetic_energy": "O 91%", "motion": "bends PO₄ groups"}, {"frequency_cm-1": 516, "symmetry": "Bu (⊥ b)", "relative_intensity": 8, "raman_active": false, "kinetic_energy": "O 92%", "motion": "bends PO₄ groups"}, {"frequency_cm-1": 531, "symmetry": "Bu (⊥ b)", "relative_intensity": 10, "raman_active": false, "kinetic_energy": "O 93%", "motion": "bends PO₄ groups"}, {"frequency_cm-1": 544, "symmetry": "Bg", "relative_intensity": null, "raman_active": true, "kinetic_energy": "O 74%, P 22%", "motion": "bends PO₄ groups"}, {"frequency_cm-1": 552, "symmetry": "Bg", "relative_intensity": null, "raman_active": true, "kinetic_energy": "O 76%, P 23%", "motion": "bends PO₄ groups"}, {"frequency_cm-1": 570, "symmetry": "Bu (⊥ b)", "relative_intensity": 3, "raman_active": false, "kinetic_energy": "O 70%, P 25%", "motion": "bends PO₄ groups"}, {"frequency_cm-1": 578, "symmetry": "Ag", "relative_intensity": null, "raman_active": true, "kinetic_energy": "O 69%, P 24%", "motion": "bends PO₄ groups"}, {"frequency_cm-1": 597, "symmetry": "Bu (⊥ b)", "relative_intensity": 5, "raman_active": false, "kinetic_energy": "O 69%, P 23%", "motion": "bends PO₄ groups"}, {"frequency_cm-1": 600, "symmetry": "Ag", "relative_intensity": null, "raman_active": true, "kinetic_energy": "O 70%, P 22%", "motion": "bends PO₄ groups"}, {"frequency_cm-1": 640, "symmetry": "Bu (⊥ b)", "relative_intensity": 12, "raman_active": false, "kinetic_energy": "O 70%, P 26%", "motion": "bends PO₄ groups"}, {"frequency_cm-1": 651, "symmetry": "Ag", "relative_intensity": null, "raman_active": true, "kinetic_energy": "O 70%, P 25%", "motion": "bends PO₄ groups"}, {"frequency_cm-1": 671, "symmetry": "Bu (⊥ b)", "relative_intensity": 12, "raman_active": false, "kinetic_energy": "O 64%, P 25%", "motion": "bends PO₄ groups"}, {"frequency_cm-1": 680, "symmetry": "Ag", "relative_intensity": null, "raman_active": true, "kinetic_energy": "O 67%, P 24%", "motion": "bends PO₄ groups"}, {"frequency_cm-1": 903, "symmetry": "Au (∥ b)", "relative_intensity": 85, "raman_active": false, "kinetic_energy": "O 62%, P 38%", "motion": "stretches P–O antisymmetrically"}, {"frequency_cm-1": 911, "symmetry": "Bg", "relative_intensity": null, "raman_active": true, "kinetic_energy": "O 59%, P 41%", "motion": "stretches P–O antisymmetrically"}, {"frequency_cm-1": 945, "symmetry": "Au (∥ b)", "relative_intensity": 16, "raman_active": false, "kinetic_energy": "O 60%, P 39%", "motion": "stretches P–O antisymmetrically"}, {"frequency_cm-1": 954, "symmetry": "Bg", "relative_intensity": null, "raman_active": true, "kinetic_energy": "O 58%, P 41%", "motion": "stretches P–O antisymmetrically"}, {"frequency_cm-1": 961, "symmetry": "Bu (⊥ b)", "relative_intensity": 11, "raman_active": false, "kinetic_energy": "O 95%", "motion": "stretches P–O"}, {"frequency_cm-1": 968, "symmetry": "Ag", "relative_intensity": null, "raman_active": true, "kinetic_energy": "O 89%", "motion": "stretches P–O"}, {"frequency_cm-1": 969, "symmetry": "Bu (⊥ b)", "relative_intensity": 2, "raman_active": false, "kinetic_energy": "O 92%", "motion": "stretches P–O"}, {"frequency_cm-1": 979, "symmetry": "Ag", "relative_intensity": null, "raman_active": true, "kinetic_energy": "O 86%", "motion": "stretches P–O"}, {"frequency_cm-1": 1004, "symmetry": "Bu (⊥ b)", "relative_intensity": 90, "raman_active": false, "kinetic_energy": "O 65%, P 34%", "motion": "stretches P–O antisymmetrically"}, {"frequency_cm-1": 1005, "symmetry": "Ag", "relative_intensity": null, "raman_active": true, "kinetic_energy": "O 69%, P 31%", "motion": "stretches P–O antisymmetrically"}, {"frequency_cm-1": 1050, "symmetry": "Ag", "relative_intensity": null, "raman_active": true, "kinetic_energy": "O 69%, P 31%", "motion": "stretches P–O antisymmetrically"}, {"frequency_cm-1": 1075, "symmetry": "Ag", "relative_intensity": null, "raman_active": true, "kinetic_energy": "O 64%, P 36%", "motion": "stretches P–O antisymmetrically"}, {"frequency_cm-1": 1079, "symmetry": "Bu (⊥ b)", "relative_intensity": 100, "raman_active": false, "kinetic_energy": "O 65%, P 35%", "motion": "stretches P–O antisymmetrically"}, {"frequency_cm-1": 1104, "symmetry": "Bu (⊥ b)", "relative_intensity": 28, "raman_active": false, "kinetic_energy": "O 65%, P 35%", "motion": "stretches P–O antisymmetrically"}, {"frequency_cm-1": 1119, "symmetry": "Ag", "relative_intensity": null, "raman_active": true, "kinetic_energy": "O 64%, P 36%", "motion": "stretches P–O antisymmetrically"}, {"frequency_cm-1": 1205, "symmetry": "Bu (⊥ b)", "relative_intensity": 0, "raman_active": false, "kinetic_energy": "O 60%, P 40%", "motion": "stretches P–O antisymmetrically"}]}, "ground_state": {"method": "r²SCAN+U", "program": "dft", "energy_above_hull_meV_per_atom": 10, "magnetic_order": "antiferromagnetic"}, "notes_on_the_results": {"notes": ["The second strongest line, at 1004 cm⁻¹, is 90% as strong as the strongest, so a small error could make them change places.", "The Born charges, as means over directions and each element's atoms, are 3.58 for Mn, 3.77 for Fe, 4.14 for P and −1.95 for O. A line's dipole needn't follow from the mean Born charges, since their principal values run from −3.89 to −0.99 for O."]}, "run_times": {"this_property": ["r²SCAN+U finite-difference Γ-point phonons with their ground state (48 atoms, 40 k-points, spin-polarised): 67 min on 16 vCPUs (Intel Xeon).", "r²SCAN+U single point with Berry-phase polarisation, 45 runs (48 atoms, 112 k-points, spin-polarised): 26 s to 7.5 min each on 16 vCPUs, summing to 2.2 h.", "HSE06 single point (48 atoms, 16 k-points, spin-polarised): 9.1 min on 16 vCPUs (AMD EPYC).", "HSE06 DFPT permittivity and Born charges with their ground state (48 atoms, 16 k-points, further k-points of its own for the field's response, spin-polarised): 36 min on 32 vCPUs (Intel Xeon).", "Together these used 75 vCPU-hours."]}}